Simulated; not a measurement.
{"formula": "Sc3Ni8Bi", "space_group": "P3m1", "property": "magnetic ground state among collinear orders", "method": {"name": "r²SCAN", "program": "dft", "known_error": "On metals of V to Ni other than oxides and halides in our tests, it told rightly whether a magnet has a net moment or is an antiferromagnet in 82 of 96, made strong magnets' net moments 14% too large on average, and gave moments to 13 of 22 that have no magnetic order. Its competing phases and elements may have used any of our builds. Put on one zero, their energies agreed within 0.13 meV per atom in nine of ten, but about one magnetic run in fifty ended in another state."}, "notes": ["The moments are spins alone, and a site's is that within a sphere whose radius is about 0.4 of its atom's shortest bond.", "A label such as Sc2 counts that element's sites, in the structure's order.", "The values with spin–orbit coupling rest on a further run, with no atom moved and the spins started along c. All the others leave it out.", "Plain r²SCAN's moments in the antiferromagnetic metals that we tested were about right where the measured ones are large, but 1 to 2 μB too high where those are about 2 μB or less. Plain r²SCAN also gives moments, small or large, to many metals that have no magnetic order."], "caution": "Some of these results are doubtful; see the notes after them.", "values": {"magnetic_order": "antiferromagnetic", "kind_of_order_is_decided_in_this_method": false, "net_moment_μB_per_formula_unit": 0.0, "site_moments_μB": {"Sc2": [0.04, -0.04], "Sc3": [0.06, -0.06], "Ni1": [0.32, -0.32], "Ni2": [0.35, -0.35], "Ni4": [0.34, -0.34], "Bi": [0.03, -0.03]}, "with_spin_orbit": {"sizes_of_spin_moments_μB": {"Ni": {"from": 0.03, "to": 0.33}}}, "without_it_on_the_same_k_points": {"sizes_of_spin_moments_μB": {"Ni": {"from": 0.02, "to": 0.35}}}, "list_of_orders": [{"order": "the ground state's order (spins opposed in all of the Ni1–Ni2 pairs at 3.94 Å)", "energy_meV_per_magnetic_atom": -2.4}, {"order": "parallel spins", "energy_meV_per_magnetic_atom": 0}, {"order": "no moments", "energy_meV_per_magnetic_atom": 5.4}]}, "structure": {"cell": {"a": 4.891, "c": 7.981}, "sites": [["Sc", "1a", 0, 0, 0], ["Sc", "1a", 0, 0, 0.3763], ["Sc", "1b", "1/3", "2/3", 0.513], ["Ni", "1c", "2/3", "1/3", 0.432], ["Ni", "1c", "2/3", "1/3", 0.938], ["Ni", "3d", 0.4999, 0.5001, 0.1934], ["Ni", "3d", 0.8334, 0.1666, 0.6775], ["Bi", "1b", "1/3", "2/3", 0.8836]], "relaxed_in": "r²SCAN", "starting_structure": "a calculated one from the Alexandria database"}, "ground_state": {"method": "r²SCAN", "program": "dft", "energy_above_hull_meV_per_atom": 105}, "notes_on_the_results": {"notes": ["By their coarse meshes of k-points, the list's energies can be several meV off.", "The magnetic order is undecided, since the lowest states are too close to rank with confidence. One of them has a net moment of 1.6 μB per formula unit, and the values are for another. Spins are parallel out to 2.51 Å, and opposed in all of the Ni1–Ni2 pairs at 3.94 Å and in none at 4.04 Å. The spins form (001) layers 2.0 to 3.9 Å apart, three up and three down. DFT often gives a metal weak moments that the real one lacks, so this one's may not be real.", "This is the lowest state found from 13 collinear starts. The list's distances and energies, per magnetic atom, are from rougher runs with fewer k-points, on the structure relaxed from parallel spins. With the full k-points, and relaxed only where that promised a gain, this state lies 2.1 meV per magnetic atom below parallel spins. Relaxing this order promised next to no gain, so its structure is the one to which the parallel start relaxed. The atoms that count as magnetic here are 5/8 of the Ni."]}}